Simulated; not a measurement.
{"series": "Loss of a proton from La(III) with 1 × citrate, at a net charge of q", "what_changes": "the net charge q, by protons", "about": "These values are gathered from the members' own records, and the series may have further members that aren't given here. A pair of members is compared in the methods that have both. The methods disagree on it if two put it in opposite orders, each by more than any stated margin, and it's otherwise too close to tell if one is within that margin. Signs are counted likewise. A percentage is null where the mean size is within the margin. Agreement between methods doesn't show that they're right.", "quantities": [{"quantity": "pKa, with 12 outer waters", "methods_and_checks": ["Single points in def2-TZVPD and SMD water, with any CCSD(T) in a local approximation (DLPNO) and near its basis limit, on B3LYP-D4's structures and vibrations of the lowest forms that a learned potential proposed, at 25 °C. Any CCSD(T) has ωB97M-V's outer waters. All methods share their arrangements, which scatter by about 6 kJ/mol a solute, so small differences between members may be chance. Against 183 pKa values of complexes and oxoacids that were measured, or follow from measured constants, ωB97M-V's values with 12 outer waters were 1.6 powers of ten off on average (26% of their mean size), with a mean error of −0.3. The other methods' average misses were: PBE0-D3(BJ) 2.2, r²SCAN-D4 2.6, CCSD(T) 2.1 (on 81). Between like-charged cases that differ only in the ion or the ligand, the 1548 changes were off by 55% of their measured mean size, and 90% of the 1221 of a power of ten or more had the right sign. Within one oxidation state, the 563 changes were off by 80% of their measured mean size, and 85% of the 362 of a power of ten or more had the right sign. The check of ωB97M-V, whose marks were 2 powers of ten, 50% and 85%, was missed. "], "members": [{"member": "q = +1", "note": "[La(C₆H₆O₇)(H₂O)₇]⁺ ⇌ [La(C₆H₅O₇)(H₂O)₆] + H₂O + H⁺.", "ωB97M-V": -0.3, "PBE0-D3(BJ)": -0.7, "r²SCAN-D4": -1.7}, {"member": "q = 0", "note": "[La(C₆H₅O₇)(H₂O)₆] ⇌ [La(C₆H₅O₇)(OH)(H₂O)₅]⁻ + H⁺.", "ωB97M-V": 12.3, "PBE0-D3(BJ)": 10.5, "r²SCAN-D4": 10.3}], "agreement": {"margin": 0.5, "all methods": {"on_each_member's_sign": {"agree": 1, "disagree": 0, "too_close_to_tell": 1}, "on_each_pair's_order": {"agree": 1, "disagree": 0}}, "PBE0-D3(BJ) against ωB97M-V": {"on_each_member's_sign": {"agree": 1, "disagree": 0, "too_close_to_tell": 1}, "on_each_pair's_order": {"agree": 1, "disagree": 0}, "mean_difference": -1.1, "mean_absolute_difference_as_percent_of_the_mean_size": 17.5, "mean_absolute_difference_in_changes_between_members_as_percent_of_their_mean_size": 11.1}, "r²SCAN-D4 against ωB97M-V": {"on_each_member's_sign": {"agree": 1, "disagree": 0, "too_close_to_tell": 1}, "on_each_pair's_order": {"agree": 1, "disagree": 0}, "mean_difference": -1.7, "mean_absolute_difference_as_percent_of_the_mean_size": 27.0, "mean_absolute_difference_in_changes_between_members_as_percent_of_their_mean_size": 4.8}}}, {"quantity": "pKa, with no outer waters", "methods_and_checks": ["Single points in def2-TZVPD and SMD water, with any CCSD(T) in a local approximation (DLPNO) and near its basis limit, on B3LYP-D4's structures and vibrations of the lowest forms that a learned potential proposed, at 25 °C. Each species' form was chosen by ωB97M-V, allowing for outer waters, and so needn't be its lowest without them, or in another method. Against 184 pKa values of complexes and oxoacids that were measured, or follow from measured constants, ωB97M-V's values with no outer waters were 3.7 powers of ten off on average (61% of their mean size), with a mean error of −1.6. The other methods' average misses were: PBE0-D3(BJ) 3.7, r²SCAN-D4 3.6, LC-ωPBE-D3(BJ) 3.8, CCSD(T) 4.3 (on 98). Between like-charged cases that differ only in the ion or the ligand, the 1583 changes were off by 91% of their measured mean size, and 87% of the 1256 of a power of ten or more had the right sign. Within one oxidation state, the 564 changes were off by 118% of their measured mean size, and 85% of the 363 of a power of ten or more had the right sign. The check of ωB97M-V, whose marks were 2 powers of ten, 50% and 85%, was missed. "], "members": [{"member": "q = +1", "note": "[La(C₆H₆O₇)(H₂O)₇]⁺ ⇌ [La(C₆H₅O₇)(H₂O)₆] + H₂O + H⁺.", "ωB97M-V": 0.5, "PBE0-D3(BJ)": 3.8, "r²SCAN-D4": 2.5, "LC-ωPBE-D3(BJ)": 3.2}, {"member": "q = 0", "note": "[La(C₆H₅O₇)(H₂O)₆] ⇌ [La(C₆H₅O₇)(OH)(H₂O)₅]⁻ + H⁺.", "ωB97M-V": 13.7, "PBE0-D3(BJ)": 13.9, "r²SCAN-D4": 13.8, "LC-ωPBE-D3(BJ)": 15.1}], "agreement": {"margin": 0.5, "all methods": {"on_each_member's_sign": {"agree": 1, "disagree": 0, "too_close_to_tell": 1}, "on_each_pair's_order": {"agree": 1, "disagree": 0}}, "PBE0-D3(BJ) against ωB97M-V": {"on_each_member's_sign": {"agree": 1, "disagree": 0, "too_close_to_tell": 1}, "on_each_pair's_order": {"agree": 1, "disagree": 0}, "mean_difference": 1.75, "mean_absolute_difference_as_percent_of_the_mean_size": 24.6, "mean_absolute_difference_in_changes_between_members_as_percent_of_their_mean_size": 23.5}, "r²SCAN-D4 against ωB97M-V": {"on_each_member's_sign": {"agree": 1, "disagree": 0, "too_close_to_tell": 1}, "on_each_pair's_order": {"agree": 1, "disagree": 0}, "mean_difference": 1.05, "mean_absolute_difference_as_percent_of_the_mean_size": 14.8, "mean_absolute_difference_in_changes_between_members_as_percent_of_their_mean_size": 14.4}, "LC-ωPBE-D3(BJ) against ωB97M-V": {"on_each_member's_sign": {"agree": 1, "disagree": 0, "too_close_to_tell": 1}, "on_each_pair's_order": {"agree": 1, "disagree": 0}, "mean_difference": 2.05, "mean_absolute_difference_as_percent_of_the_mean_size": 28.9, "mean_absolute_difference_in_changes_between_members_as_percent_of_their_mean_size": 9.8}}}]}